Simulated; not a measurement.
{"formula": "C15H11Cl2N3O2S", "space_group": "P-1", "property": "Bader charges", "method": {"name": "r²SCAN+rVV10, with Bader's analysis of the density", "program": "our DFT code", "known_error": "In our tests on over 100 crystals, our DFT code's and VASP's mean charges of an element differed by 0.01 e in the median, and by about 0.3 e at most, in perchlorates, where our DFT code's match a calculation with all the electrons."}, "notes": ["Sites are numbered by element in the order of the structure's list, and are given only where an element's atoms differ by 0.05 e or more.", "A Bader charge is not an oxidation state: in a salt it's usually smaller, and in an alloy it also counts how the atoms share the space.", "Our own script averages the atoms' charges, and gives any maximum of the density on a bond between two like atoms of a non-metal or metalloid to those atoms.", "The remaining notes are on the crystal's structure and ground state.", "In a crystal of molecules, the gap in r²SCAN+rVV10 was typically 35 to 45% narrower than by G₀W₀ in our tests."], "values": {"mean_charges_e": {"C": 0.25, "H": 0.21, "O": -1.21, "N": -1.02, "S": -0.03, "Cl": -0.25}, "charges_of_unlike_sites_e": {"C1": 0.01, "C2": 0.02, "C3": 1.51, "C4": 0.03, "C5": -0.03, "C6": 0.78, "C7": -0.03, "C8": -0.01, "C9": 0.04, "C10": -0.03, "C11": -0.02, "C12": -0.02, "C13": -0.02, "C14": 0.03, "C15": 1.48, "H1": 0.13, "H2": 0.49, "H3": 0.09, "H4": 0.54, "H5": 0.07, "H6": 0.12, "H7": 0.07, "H8": 0.07, "H9": 0.11, "H10": 0.09, "H11": 0.49, "N1": -1.3, "N2": -0.91, "N3": -0.85}, "mean_basin_volumes_Å3": {"C": 9.8, "H": 5.4, "O": 18.2, "N": 12.4, "S": 31.6, "Cl": 30.7}}, "structure": {"cell": {"a": 7.451, "b": 10.027, "c": 11.795, "alpha": 111.1, "beta": 104.8, "gamma": 95.5}, "sites": [["C", "2i", 0.0084, 0.2749, 0.3057], ["C", "2i", 0.0206, 0.829, 0.9204], ["C", "2i", 0.084, 0.6593, 0.3177], ["C", "2i", 0.0958, 0.8112, 0.8209], ["C", "2i", 0.1667, 0.2366, 0.1076], ["C", "2i", 0.1925, 0.505, 0.865], ["C", "2i", 0.1961, 0.3389, 0.3329], ["C", "2i", 0.27, 0.7518, 0.3417], ["C", "2i", 0.2787, 0.8694, 0.3053], ["C", "2i", 0.2767, 0.3193, 0.2347], ["C", "2i", 0.3822, 0.0833, 0.6233], ["C", "2i", 0.3879, 0.1968, 0.5819], ["C", "2i", 0.4388, 0.7221, 0.4022], ["C", "2i", 0.4508, 0.9525, 0.3225], ["C", "2i", 0.479, 0.3868, 0.2709], ["H", "2i", 0.0552, 0.71, 0.6187], ["H", "2i", 0.0599, 0.5814, 0.1259], ["H", "2i", 0.1067, 0.8954, 0.018], ["H", "2i", 0.214, 0.4634, 0.6865], ["H", "2i", 0.2275, 0.2188, 0.0303], ["H", "2i", 0.281, 0.4064, 0.4309], ["H", "2i", 0.2473, 0.019, 0.6104], ["H", "2i", 0.2569, 0.2205, 0.5353], ["H", "2i", 0.4325, 0.637, 0.4383], ["H", "2i", 0.4535, 0.0454, 0.2962], ["H", "2i", 0.4415, 0.4311, 0.1059], ["O", "2i", 0.0228, 0.6553, 0.4036], ["O", "2i", 0.4053, 0.5842, 0.624], ["N", "2i", 0.0102, 0.4215, 0.8103], ["N", "2i", 0.2841, 0.5083, 0.783], ["N", "2i", 0.4663, 0.5837, 0.8212], ["S", "2i", 0.2865, 0.5933, 0.0246], ["Cl", "2i", 0.0698, 0.9211, 0.2474], ["Cl", "2i", 0.3243, 0.9055, 0.8573]], "relaxed_in": "r²SCAN+rVV10", "starting_structure": "a measured one from the Crystallography Open Database"}, "ground_state": {"method": "r²SCAN+rVV10", "program": "our DFT code", "energy_above_hull_meV_per_atom": 304, "magnetic_order": "none"}, "notes_on_the_results": {"notes": ["The basins leave out 4% of the cell, where the density is under 0.001 electrons per bohr³.", "The remaining notes are on the crystal's structure and ground state.", "Its volume ends 5% smaller than in the measured structure from which it began. The calculation leaves out thermal and zero-point expansion."]}, "run_times": {"this_property": ["Our DFT code, r²SCAN+rVV10 single point with Bader charges (68 atoms, 60 k-points): 71 s on 16 vCPUs (Intel Xeon)."]}}